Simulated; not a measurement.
{"fragment": "AlH(CH3)2I", "formula": "AlC2H7I", "face": "Al₃Ti(110)", "about": "Part of a network of reactions for the thermal atomic layer deposition of Al3Ti on itself. The slab was cut from the crystal at rev-vdW-DF2's lattice (a = 3.833, c = 8.610 Å), and is 8.1 Å thick, with its lowest 57% of atoms held and Al outermost. In rev-vdW-DF2 it had the lowest surface energy of 23 endings of 9 low-index faces that aren't polar, each in its smallest cell, at chemical potentials midway between those of the film's equilibria with its two neighbouring solids. In rev-vdW-DF2's tests of this slab with Cl, CO and an adatom, a finer k-mesh than the energies' moved an energy of adsorption by up to 0.03 eV (1.9%), a wider cell (where the site was the same) by 0.007 eV (0.5%), and more held layers by 0.07 eV (4.5%), where the percentages are of those energies' mean size.", "method": "Plane-wave PAW DFT. rev-vdW-DF2 made the structures and vibrations, from starts that learned potentials proposed, and r²SCAN+rVV10, optB88-vdW and RPBE are single points on those structures. optB88-vdW is close kin to rev-vdW-DF2, so their agreement shows little, and RPBE has no dispersion, so it binds large fragments too weakly. A star marks what is adsorbed. Each fragment is alone in its cell on a clean face, where a film that grows is crowded and rough. Energies are electronic, with no zero-point energy unless they say so. The slab is Al66Ti18, with its lowest 48 atoms held, in a cell of 1.40 nm² by 27.5 Å, with a dipole correction. Its k-mesh is 2×2 shifted for structures and 3×3 shifted for energies, which are extrapolated from a Gaussian smearing of 0.2 eV. Each energy had a search for lower electronic states. rev-vdW-DF2's also tested for a magnet, and the other methods have spin only where it found one. Free molecules and solids were relaxed in rev-vdW-DF2 too, in cells and meshes of their own, and each method has one cutoff for them and the slab. Atoms count as bonded within 1.22 times the sum of their covalent radii plus 0.1 Å, and hollows of different stacking aren't told apart. Wavenumbers are with the slab held still, so by the reduced mass the stretch of a bond to one of its atoms is too low, by up to about half where that atom is much the lighter.", "search": "The learned potential PET-MAD relaxed 112 starts, which were made by docking it at random sites. It then tried 64 changes to the lowest. Another learned potential relaxed 144 more starts. DFT relaxed 6 of the proposed structures.", "known_errors": ["Against 9 binding energies of H, O and small molecules on Ru, Rh and Ir, derived from measurements, the mean absolute error was 0.33 eV (29% of the mean size) in rev-vdW-DF2, 0.49 (43%) in r²SCAN+rVV10, 0.33 (29%) in optB88-vdW and 0.29 (25%) in RPBE. In rev-vdW-DF2, all of them were too strong. RPBE's error is mostly that of NH₃ and two alkanes, which it binds too weakly or not at all. In rev-vdW-DF2, 7 differences between them of over 0.2 eV (0.61 on average) were 25% off, and 100% had the right sign. So rev-vdW-DF2 missed our pass mark (0.2 eV and 25%, with differences under 50% off and 85% right in sign). Trends between faces are barely tested. No measured case had a halogen, a precursor or a large ligand, or was on Mo or a compound.", "In all 26 whole reactions that were checked against tabulated enthalpies (of metal halides, carbonyls and RuO₄), all four methods put the way from the gaseous precursor to the film too far uphill, by a mean 1.6 to 1.9 eV a molecule (47% to 57% of the mean size). Their spread doesn't show this error, and how it's shared among the steps is unknown.", "A random 75 early fragments were searched again, about three times as hard and from another seed. In rev-vdW-DF2 that found a state over 0.1 eV lower (3% of a mean formation energy) in 6 of them, by at most 0.8 eV. The larger ones among them had had about 50 to 65 starts on PET-MAD, where later ones have 112."], "first_starts_that_became_something_else_on_PET-MAD": {"AlH(CH3)2* + I*": 27, "Al(CH3)2I* + H*": 4, "AlH(CH3)* + CH3* + I*": 3, "Al(CH3)I* + CH3* + H*": 3, "others": 2}, "formation_energy_eV": {"reaction": "Al(solid) + 2 CH4(g) + HI(g) → AlH(CH3)2I* + H2(g)", "rev-vdW-DF2": -1.3, "r²SCAN+rVV10": -1.33, "optB88-vdW": -1.5, "RPBE": -0.09, "range": "1.41 eV, 134% of their mean size (0.20 eV without RPBE)", "signs": "agree"}, "in_rev-vdW-DF2": {"bonded": "Al to 2 Al and 1 Ti; H to 1 Ti; I to 2 Al", "bonds_to_the_slab_Å": {"Al1–Al(s)": [2.87, 2.87], "Al1–Ti(s)": [3.04], "H10–Ti(s)": [1.82], "I11–Al(s)": [2.86, 2.86]}, "own_bonds_Å": {"Al1–C2": 1.99, "Al1–C6": 1.99, "Al1–H10": 1.77}, "bader_charge_e": -1.1, "bader_charges_e": {"Al1": 1.94, "C2": -0.72, "C6": -0.72, "I11": -0.68}, "work_function_eV": {"clean": 4.3, "with_it": 4.42}, "d_band_centre_of_the_bonded_atoms_when_clean_eV": 1.23, "largest_move_of_a_slab_atom_Å": 0.15, "wavenumbers_cm-1": "36 39 59 91 98 100 127 128 159 161 164 194 302 539 583 591 638 645 704 928 1164 1170 1385 1390 1392 1398 1534 2910 2911 2982 2984 2996 2996", "poses_and_their_eV_above_it_on_the_structures_mesh": [["Al to 2 Al and 1 Ti; H to 1 Ti; I to 2 Al", 0.0], ["Al to 2 Al and 1 Ti; C to 1 Al; H to 1 Al and 1 Ti; I to 1 Al", 0.06], ["Al to 2 Al and 1 Ti; C to 1 Al; H to 1 Al and 1 Ti; I to 1 Al", 0.13], ["H to 1 Al; I to 1 Al", 0.23]], "structure_Å": "Al1 0.00 0.00 1.81; C2 1.68 0.20 2.85; H3 2.56 -0.24 2.36; H4 1.91 1.25 3.08; H5 1.52 -0.32 3.81; C6 -1.68 0.20 2.85; H7 -1.91 1.25 3.08; H8 -2.57 -0.24 2.36; H9 -1.52 -0.32 3.81; H10 0.01 -1.21 0.51; I11 0.00 -3.26 2.48; Ti(s) 0.00 -0.53 -1.18; Al(s) 1.40 1.70 -0.03; Al(s) -1.40 1.70 -0.03; Al(s) -1.44 -2.79 0.05; Al(s) 1.43 -2.79 0.05"}, "doubts": ["Some of these results are doubtful; see the notes after them."], "notes_on_the_results": {"doubts": ["In DFT 1 of its 6 starts didn't stay whole, and the lowest of those became AlH(CH3)I* + CH3*, so this minimum may be a high and short-lived one, whose energy is no guide to how strongly the face binds it."]}, "run_times": ["a search for a fragment's poses with the learned potential PET-MAD (95 atoms): 582 s on 16 vCPUs (AMD EPYC).", "relaxations with a learned potential, and not DFT (95 atoms): 25 s on one shared H100.", "rev-vdW-DF2 relaxation of a slab, 7 runs (84 to 95 atoms): 22 to 273 s each on 16 vCPUs (AMD EPYC, Intel Xeon).", "rev-vdW-DF2 single point on a slab, with a search for lower electronic states, 4 runs (84 to 95 atoms): 15 to 232 s each on 16 vCPUs (AMD EPYC).", "r²SCAN+rVV10 single point on a slab, with a search for lower electronic states, 2 runs (84 to 95 atoms): 85 to 404 s each on 16 vCPUs (AMD EPYC, Intel Xeon).", "optB88-vdW single point on a slab, with a search for lower electronic states, 2 runs (84 to 95 atoms): 29 to 61 s each on 16 vCPUs (AMD EPYC).", "RPBE single point on a slab, with a search for lower electronic states, 2 runs (84 to 95 atoms): 21 to 32 s each on 16 vCPUs (AMD EPYC).", "rev-vdW-DF2 force constants of an adsorbate by finite differences in the DFT code, 2 runs (95 atoms): 420 to 702 s each on 16 vCPUs (AMD EPYC, Intel Xeon)."]}